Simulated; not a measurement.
{"formula": "PbLaCoSbO6", "space_group": "Pc", "property": "electric field gradients and quadrupole couplings", "method": {"name": "r²SCAN+U (U = 2.3 eV on Co)", "program": "dft", "known_error": "In our tests on 74 crystals, none a known magnet or with a U, 83 quadrupole couplings lay typically 10% from the measured ones, but small ones can be far off, and in four salts with nearly degenerate d orbitals Fe's Mössbauer splittings were mostly 1.6 to 3 times too large."}, "notes": ["The gradients are for atoms at rest. Vzz is the tensor's principal value of largest size. A coupling is the size of eQVzz/h, for the isotope's tabulated quadrupole moment Q (Stone, IAEA, INDC(NDS)-0833, 2021). A site's number counts its element's sites in the structure's order.", "Spin–orbit coupling is left out, which can move the gradients at and beside Pb and Sb. In our tests it moved some heavy elements' by next to nothing, and Bi's in Bi₂Se₃ by over half.", "We haven't compared a gradient at Pb with measurement, so the known error doesn't cover it.", "The gradients are those of the magnetic state, whose order, uneven filling of the orbitals or slight distortion can give a site a gradient or an asymmetry that the structure's symmetry forbids. Where it makes a site's atoms differ, the largest is given. An NQR line leaves out the hyperfine field of that order, which would split it.", "The remaining notes are on the crystal's structure and ground state.", "In our tests on oxides, the gap in r²SCAN with a U missed measured ones by 0.5 eV on average, and was about as often too wide as too narrow.", "r²SCAN+U can choose the wrong magnetic order, or give one to a crystal that really has none."], "caution": "The crystal's structure or ground state is in some doubt; see the notes after the results.", "values": {"sites": {"Pb": {"Vzz_1e21_V_per_m2": -11.8, "asymmetry": 0.68}, "La": {"Vzz_1e21_V_per_m2": -11.2, "asymmetry": 0.3, "isotope": "139La", "quadrupole_coupling_size_MHz": 56.0, "highest_NQR_line_MHz": 11.9}, "Co": {"Vzz_1e21_V_per_m2": 9.21, "asymmetry": 0.13, "isotope": "59Co", "quadrupole_coupling_size_MHz": 93.5, "highest_NQR_line_MHz": 20.0}, "Sb": {"Vzz_1e21_V_per_m2": -0.73, "asymmetry": 0.69, "Vzz_axis": "at 36° to its shortest bond (to O)", "isotope": "121Sb", "quadrupole_coupling_size_MHz": 9.53, "highest_NQR_line_MHz": 2.65}, "O1": {"Vzz_1e21_V_per_m2": 7.55, "asymmetry": 0.02, "isotope": "17O", "quadrupole_coupling_size_MHz": 4.67, "highest_NQR_line_MHz": 1.4}, "O2": {"Vzz_1e21_V_per_m2": 8.13, "asymmetry": 0.02, "isotope": "17O", "quadrupole_coupling_size_MHz": 5.03, "highest_NQR_line_MHz": 1.51}, "O3": {"Vzz_1e21_V_per_m2": 7.75, "asymmetry": 0.1, "isotope": "17O", "quadrupole_coupling_size_MHz": 4.8, "highest_NQR_line_MHz": 1.44}, "O4": {"Vzz_1e21_V_per_m2": 8.33, "asymmetry": 0.1, "isotope": "17O", "quadrupole_coupling_size_MHz": 5.16, "highest_NQR_line_MHz": 1.54}, "O5": {"Vzz_1e21_V_per_m2": 8.0, "asymmetry": 0.12, "isotope": "17O", "quadrupole_coupling_size_MHz": 4.95, "highest_NQR_line_MHz": 1.48}, "O6": {"Vzz_1e21_V_per_m2": 7.9, "asymmetry": 0.05, "isotope": "17O", "quadrupole_coupling_size_MHz": 4.89, "highest_NQR_line_MHz": 1.47}}}, "structure": {"cell": {"a": 5.686, "b": 5.712, "c": 9.817, "beta": 125.41}, "sites": [["Pb", "2a", 0, 0.2308, 0], ["La", "2a", 0.4866, 0.29, 0.5015], ["Co", "2a", 0.2456, 0.2443, 0.7515], ["Sb", "2a", 0.7479, 0.2453, 0.2532], ["O", "2a", 0.0024, 0.4831, 0.7923], ["O", "2a", 0.0705, 0.0442, 0.2973], ["O", "2a", 0.4459, 0.4666, 0.2177], ["O", "2a", 0.5074, 0.0344, 0.7103], ["O", "2a", 0.5704, 0.2721, 0.0099], ["O", "2a", 0.9035, 0.2406, 0.4948]], "relaxed_in": "r²SCAN+U (U = 2.3 eV on Co)", "starting_structure": "a calculated one from the Alexandria database"}, "ground_state": {"method": "r²SCAN+U", "program": "dft", "energy_above_hull_meV_per_atom": 13, "magnetic_order": "antiferromagnetic"}, "notes_on_the_results": {"notes": ["By Löwdin's projections, Sb's p orbital along the axis of Vzz holds 0.60 electrons, and the two across it 0.60 each on average. These counts move charge from anions to cations, so they compare only between sites with like neighbours, and to about 0.03 electron. In our tests an imbalance of under 0.2 electron followed the gradient poorly.", "The remaining notes are on the crystal's structure and ground state.", "The electrons with a U may settle in several states, and this is the lowest that a search found in this cell."]}, "run_times": {"this_property": ["r²SCAN+U single point with electric field gradients (40 atoms, 96 k-points, spin-polarised): 2.2 min on 16 vCPUs (Intel Xeon).", "r²SCAN+U single point (40 atoms, 96 k-points, spin-polarised): 3.7 min on 16 vCPUs (Intel Xeon).", "Together these used 94 vCPU-minutes."]}}